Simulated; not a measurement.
{"formula": "NiPd3P2", "space_group": "Ibam", "property": "relaxed structure and formation energy", "method": {"name": "r²SCAN", "program": "dft", "known_error": "On compounds other than oxides and halides in our tests, it missed measured formation enthalpies by 0.06 eV per atom and volumes by 1.6% on average. Its competing phases and elements may have used any of our builds. Put on one zero, their energies agreed within 0.13 meV per atom in nine of ten, but about one magnetic run in fifty ended in another state."}, "notes": ["A learned potential took the relaxation's first steps, and DFT finished it. No distortion of lower symmetry was looked for, except any that an order of spins or orbitals brings, so the crystal may be unstable against one.", "The hull is built from a list of measured and predicted phases of these elements, in the same method. Most of those were relaxed by a learned potential and then loosely by DFT, which in a few left the potential's cell as it was.", "In our tests the cohesive energies of 22 transition metals missed by 0.4 eV per atom on average, and a compound carries its elements' errors in proportion.", "The states at the Fermi level are averaged over about 0.1 eV.", "A label such as Pd1 counts that element's sites, in the structure's order.", "Our list of phases has no other structure of this formula, so none was compared."], "structure": {"cell": {"a": 5.718, "b": 11.557, "c": 5.113}, "sites": [["Ni", "4a", 0, 0, 0.25], ["Pd", "4b", 0.5, 0, 0.25], ["Pd", "8j", 0.2048, 0.1877, 0], ["P", "8j", 0.2224, 0.8826, 0]], "relaxed_in": "r²SCAN", "before_relaxation": {"source": "a calculated one from the Alexandria database", "space_group": "Ibam", "cell": {"a": 5.605, "b": 11.767, "c": 5.233}, "sites": [["Ni", "4a", 0, 0, 0.25], ["Pd", "4b", 0.5, 0, 0.25], ["Pd", "8j", 0.2088, 0.188, 0], ["P", "8j", 0.2217, 0.8815, 0]]}}, "values": {"formation_energy_eV_per_atom": -0.432, "energy_above_hull_meV_per_atom": 79, "cohesive_energy_eV_per_atom": 4.39, "band_gap_eV": 0.0, "states_at_fermi_level_per_eV_per_atom": 0.53, "unenhanced_sommerfeld_coefficient_mJ_per_K2_per_mol_of_atoms": 1.24, "density_g_per_cm3": 8.65, "volume_Å3_per_atom": 14.08, "magnetic_order": "none", "dimensions_of_bonding": 3, "is_polar": false, "nearest_neighbours_Å": {"Ni–P": 2.26, "Pd–P": 2.29}, "neighbours": {"Ni": "4 P at 2.26 Å, 2 Ni at 2.56 Å and 6 Pd (4 at 2.78 and 2 at 2.86 Å) [NiP₄ tetrahedron]", "Pd1": "4 P at 2.45 Å, 6 Pd (2 at 2.56 and 4 at 3.03 Å) and 2 Ni at 2.86 Å [PdP₄ tetrahedron, angles 99 to 117°]", "Pd2": "4 P (1 at 2.29, 1 at 2.57 and 2 at 2.68 Å), 2 Ni at 2.78 Å and 4 Pd (2 at 2.98 and 2 at 3.03 Å)", "P": "2 Ni at 2.26 Å and 6 Pd at 2.29 to 2.68 Å"}, "lowest_mixture_of_other_formulas": [{"formula": "Pd3P", "space_group": "Pnma", "share_of_atoms": 0.6, "formation_energy_eV_per_atom": -0.509, "structure_is_from": "the Materials Project"}, {"formula": "Ni2P", "space_group": "Fm-3m", "share_of_atoms": 0.25, "formation_energy_eV_per_atom": -0.524, "structure_is_from": "Alexandria"}, {"formula": "PdP2", "space_group": "C2/c", "share_of_atoms": 0.15, "formation_energy_eV_per_atom": -0.497, "structure_is_from": "the Materials Project"}], "energy_above_that_mixture_meV_per_atom": 79}, "notes_on_the_results": {"notes": ["Through its 4 P, Ni shares edges with 2 Ni and 6 Pd, and corners with 12 Pd. Through its 4 P, Pd1 shares edges with 2 Ni and 2 Pd, and corners with 4 Ni and 16 Pd (Pd–P–Pd 72 to 142°). Through its 4 P, Pd2 shares edges with 2 Ni and 4 Pd, and corners with 4 Ni and 12 Pd (Pd–P–Pd 72 to 144°).", "The formation energy is relative to ferromagnetic fcc Ni, fcc Pd (ferromagnetic in r²SCAN, unlike the real metal; the moments lower that metal by about 10 meV per Pd atom) and black P (measured enthalpies usually start from red P or else from white P, which lies higher).", "The Ni₂P in the mixture lies 33 meV per atom below a measured form, which is in space group P-62m (COD 1537576).", "No lower state came from starting with parallel or opposed spins."]}, "run_times": {"relaxation_and_ground_state": ["The learned potential PET-OMat, first guess at the structure, which DFT may not use (12 atoms): 11 s on 4 vCPUs (AMD EPYC).", "r²SCAN single point, 8 runs (12 atoms): from 9 s (72 k-points, spin-polarised) to 30 s (200 k-points, spin-polarised, light settings) on 4 vCPUs (AMD EPYC), summing to 2.3 min.", "r²SCAN single point, 5 runs: from 12 s (12 atoms, 600 k-points) to 43 s (24 atoms, 128 k-points, spin-polarised, light settings) on 16 vCPUs (AMD EPYC), summing to 1.9 min.", "r²SCAN relaxation, 2 runs (12 atoms): 12 s (240 k-points, 7 steps) and 17 s (245 k-points, 9 steps) on 16 vCPUs (AMD EPYC).", "r²SCAN single point with band energies (12 atoms, 256 k-points, bands at 210 k-points): 19 s on 16 vCPUs (AMD EPYC).", "Together these used 54 vCPU-minutes."]}}